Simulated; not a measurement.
{"formula": "RaCa2(CO3)2F2", "space_group": "Cmcm", "property": "electric field gradients and quadrupole couplings", "method": {"name": "r²SCAN", "program": "dft", "known_error": "In our tests on 74 crystals, 83 quadrupole couplings of various elements lay typically 10% from the measured ones, and within 25% four times in five, though small ones can be far off."}, "notes": ["The gradients are for atoms at rest. Vzz is the tensor's principal value of largest size. A coupling is the size of eQVzz/h, for the isotope's tabulated quadrupole moment Q (Stone, IAEA, INDC(NDS)-0833, 2021). A site's number counts its element's sites in the structure's order.", "We haven't compared a gradient at Ra with measurement, so the known error doesn't cover it.", "The values leave out spin–orbit coupling.", "The remaining notes are on the crystal's structure and ground state.", "Nearly all the compounds of Ra from which the hull is built are copies of like elements' compounds, so a missing competing phase is likelier than usual.", "The gap in r²SCAN is typically 20 to 30% too narrow, by our tests."], "caution": "Some of these results are doubtful; see the notes after them.", "values": {"sites": {"Ra": {"Vzz_1e21_V_per_m2": 11.6, "asymmetry": 0.62}, "Ca": {"Vzz_1e21_V_per_m2": -1.61, "asymmetry": 0.39, "isotope": "43Ca", "quadrupole_coupling_size_MHz": 1.59, "highest_NQR_line_MHz": 0.336}, "C": {"Vzz_1e21_V_per_m2": 3.07, "asymmetry": 0.05}, "O1": {"Vzz_1e21_V_per_m2": 11.7, "asymmetry": 0.84, "Vzz_axis": "towards a neighbouring C", "isotope": "17O", "quadrupole_coupling_size_MHz": 7.22, "highest_NQR_line_MHz": 1.96}, "O2": {"Vzz_1e21_V_per_m2": 11.6, "asymmetry": 1.0, "isotope": "17O", "quadrupole_coupling_size_MHz": 7.17, "highest_NQR_line_MHz": 1.9}, "F": {"Vzz_1e21_V_per_m2": -0.85, "asymmetry": 0.45}}}, "structure": {"cell": {"a": 12.633, "b": 5.903, "c": 9.495}, "sites": [["Ra", "4c", 0, 0.005, 0.25], ["Ca", "8e", 0.3533, 0, 0], ["C", "8g", 0.245, 0.6554, 0.25], ["O", "8g", 0.1433, 0.6268, 0.25], ["O", "16h", 0.2051, 0.1643, 0.1324], ["F", "8f", 0, 0.2691, 0.4952]], "relaxed_in": "r²SCAN", "starting_structure": "a guess, made by putting other elements into another crystal's structure, with its cell estimated from like compounds, by learned potentials and a fit to DFT's volumes"}, "ground_state": {"method": "r²SCAN", "program": "dft", "energy_above_hull_meV_per_atom": 0, "magnetic_order": "none"}, "notes_on_the_results": {"notes": ["By Löwdin's projections, O1's p orbital along the axis of Vzz holds 1.43 electrons, and the two across it 1.72 each on average; O2's p orbital along the axis of Vzz holds 1.43 electrons, and the two across it 1.72 each on average. These counts move charge from anions to cations, so they compare only between sites with like neighbours, and to about 0.03 electron. In our tests such counts followed large changes of a gradient, but not always those of about 10%.", "Where the asymmetry is near 1, Vzz's sign and axis say little."]}, "run_times": {"this_property": ["r²SCAN single point with electric field gradients (26 atoms, 120 k-points): 16 s on 16 vCPUs (Intel Xeon).", "r²SCAN single point (26 atoms, 120 k-points): 15 s on 16 vCPUs (Intel Xeon).", "Together these used 8.3 vCPU-minutes."]}}